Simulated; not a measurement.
{"formula": "CsKC2", "space_group": "Pnma", "property": "effective masses", "method": {"name": "r²SCAN without spin–orbit coupling or phonons, as the bare bands' conductivity masses, averaged over each edge's carriers at 300 K", "program": "The DFT code and BoltzTraP2 26.3.1", "known_error": "We have no test on bands as narrow as its holes', whose masses depend strongly on the functional, and whose real carriers often hop as small polarons, while in our tests the electrons' masses of 12 semiconductors were 8% off HSE06's."}, "notes": ["A carrier's mass is the harmonic mean over directions.", "The distance to the next band is the least at one k-point, among the states within 0.1 eV of the edge.", "Coordinates of k are in the reciprocal axes of the conventional cell.", "The remaining notes are on the crystal's structure and ground state.", "The gap in r²SCAN is typically 20 to 30% too narrow, by our tests."], "structure": {"cell": {"a": 8.251, "b": 5.966, "c": 8.858}, "sites": [["Cs", "4c", 0.0155, 0.25, 0.183], ["K", "4c", 0.1392, 0.25, 0.5948], ["C", "8d", 0.2203, 0.6445, 0.4027]], "relaxed_in": "r²SCAN", "starting_structure": "a calculated one from the Materials Project"}, "values": {"electron_mass_mₑ": 1.4, "electron_masses_by_direction_mₑ": {"along b": 1.1, "along a": 1.1, "along c": 2.6}, "electron_density_of_states_mass_mₑ": 3.1, "effective_density_of_conduction_states_at_300_K_per_cm3": 1.4e+20, "conduction_bottom_at": "near k = (0.04, 0.46, 0.29)", "distance_to_the_next_conduction_band_eV": 0.0, "hole_mass_mₑ": 3.3, "hole_masses_by_direction_mₑ": {"along b": 1.7, "along a": 3.8, "along c": 22}, "hole_density_of_states_mass_mₑ": 10, "effective_density_of_valence_states_at_300_K_per_cm3": 7.9e+20, "valence_top_at": "near k = (0.04, 0.46, 0.29)", "distance_to_the_next_valence_band_eV": 0.0}, "ground_state": {"method": "r²SCAN", "program": "dft", "energy_above_hull_meV_per_atom": 189, "magnetic_order": "none"}, "run_times": {"this_property": ["r²SCAN single point with band energies, 6 runs (16 atoms, 24 k-points): from 7 s (bands at 35 k-points) to 26 s (bands at 320 k-points) on 16 vCPUs (AMD EPYC), summing to 90 s.", "r²SCAN single point with band energies (16 atoms, 24 k-points, bands at 2 k-points): 9 s on 4 vCPUs (AMD EPYC).", "BoltzTraP2, band interpolation and Boltzmann transport (16 atoms, 8 bands, 527 irreducible k-points): 16 s on 4 vCPUs (AMD EPYC).", "Together these used 26 vCPU-minutes."]}}